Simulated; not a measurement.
{"formula": "KReO4", "space_group": "I4_1/a", "property": "band gap under pressure", "method": {"name": "r²SCAN, from cells of slightly less and more volume with the shape and atoms relaxed, at 0 K", "program": "our DFT code", "known_error": "In our tests of r²SCAN on nine mostly stiff crystals without moments, the gap's dE/d ln V was on average 1.0 eV from the measured one and its dE/dP 7 meV per GPa, though a soft crystal's error per GPa can be many times that."}, "notes": ["The slopes leave out spin–orbit coupling, which can change them.", "The remaining notes are on the crystal's structure and ground state.", "The gap in r²SCAN is typically 20 to 30% too narrow, by our tests."], "values": {"gap_slope_with_pressure_meV_per_GPa": -39.9, "gap_slope_with_log_volume_eV": 1.03, "least_direct_gap_slope_with_log_volume_eV": 1.03, "hydrostatic_bulk_modulus_GPa": 25.8}, "measured": ["Measured: bulk modulus 18 GPa."], "structure": {"origin_choice": 2, "cell": {"a": 5.697, "c": 12.506}, "sites": [["K", "4a", 0, 0.25, 0.125], ["Re", "4b", 0, 0.25, 0.625], ["O", "16f", 0.1243, 0.0334, 0.7038]], "relaxed_in": "r²SCAN", "starting_structure": "a measured one from the Crystallography Open Database"}, "ground_state": {"method": "r²SCAN", "program": "our DFT code", "energy_above_hull_meV_per_atom": 0, "band_gap_eV": 4.59, "band_gap_with_spin_orbit_eV": 4.55, "magnetic_order": "none"}, "repeats": [{"of": "a calculation under pressure", "report": ["This is VASP's calculation of the response to pressure, in r²SCAN, after the crystal was relaxed again.", "Under pressure: with 2% less and more volume (steps of 0.02 in ln V), and the shape and atoms relaxed, the pressure changes by +0.54 and −0.48 GPa, which is a bulk modulus of 25.6 GPa.", "The r²SCAN gap changes by −22 meV when squeezed and by +21 meV when stretched, so dE/d ln V is 1.06 eV and dE/dP is −41.4 meV per GPa.", "The gap stays direct, so the least direct gap has the same slope.", "To allow for noise, this repeat takes a kink 1.5 times as large as a first run would. It may leave a strained cell's shape less fully relaxed, and doesn't refine its search for the band edges."], "run_times": {"this_calculation": ["The learned potential PET-OMat, finite-difference Hessian to precondition DFT's relaxation, 4 runs (12 atoms): 9 to 10 s each on 4 vCPUs (Intel Xeon), summing to 38 s."]}}], "notes_on_the_results": {"notes": ["With 2% less and more volume (steps of 0.02 in ln V), and the shape and atoms relaxed, the pressure changes by +0.55 and −0.48 GPa, which is a bulk modulus of 25.8 GPa. Each 1% of volume changes a by 0.34% and c by 0.33%.", "The r²SCAN gap changes by −21 meV when squeezed and by +20 meV when stretched, so dE/d ln V is 1.03 eV and dE/dP is −39.9 meV per GPa.", "The gap stays direct, so the least direct gap has nearly the same slope.", "The remaining notes are on the crystal's structure and ground state.", "The crystal's relaxation began in space group I4_1 with 12 atoms in the primitive cell, and ended within 0.03 Å of the higher symmetry of space group I4_1/a.", "An estimate puts this formula's other structure higher. It rests on a stored DFT result in our DFT code's r²SCAN+rVV10, shifted by a fit to the scale of our DFT code's r²SCAN. Only the shift depends on a structure that a learned potential relaxed."]}, "run_times": {"this_property": ["Our DFT code, r²SCAN relaxation in a fixed cell, 5 runs (12 atoms, 200 k-points): from 6 s (1 step) to 12 s (3 steps) on 16 vCPUs (AMD EPYC), summing to 44 s.", "Our DFT code, r²SCAN single point with band energies, 3 runs (12 atoms, 4×4×4 k-mesh, bands at 44 k-points): 8 to 9 s each on 4 vCPUs (AMD EPYC), summing to 26 s.", "Together these used 13 vCPU-minutes."]}}